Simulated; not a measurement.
{"formula": "NaNdS2", "space_group": "R-3m", "property": "band gap under pressure", "method": {"name": "r²SCAN, from cells of slightly less and more volume with the shape and atoms relaxed, at 0 K", "program": "our DFT code", "known_error": "In our tests of r²SCAN on nine mostly stiff crystals without moments, the gap's dE/d ln V was on average 1.0 eV from the measured one and its dE/dP 7 meV per GPa, though a soft crystal's error per GPa can be many times that; none of those tests used our PAW files with 4f in the core."}, "notes": ["With 4f held in the core, the band edges are those of the other electrons, and the real crystal may have a 4f level between them.", "The remaining notes are on the crystal's structure and ground state.", "Nd is calculated as trivalent, with its 4f electrons held in the core, so their moment and levels are left out. Its PAW file is pslibrary's, regenerated with an added f projector that was set by agreement with VASP.", "The gap in r²SCAN is usually too narrow, but the 4f levels that are left out, above all Pr's and Tb's, can really lie inside a wide gap, and make the real one narrower still."], "caution": "The crystal's structure or ground state is in some doubt; see the notes after the results.", "structure": {"cell": {"a": 4.123, "c": 19.941}, "sites": [["Na", "3a", 0, 0, 0], ["Nd", "3b", 0, 0, 0.5], ["S", "6c", 0, 0, 0.2452]], "relaxed_in": "r²SCAN", "starting_structure": "a calculated one from the Materials Project"}, "values": {"gap_slope_with_pressure_meV_per_GPa": -64.1, "gap_slope_with_log_volume_eV": 2.76, "least_direct_gap_slope_with_log_volume_eV": 2.07, "hydrostatic_bulk_modulus_GPa": 43.1}, "ground_state": {"method": "r²SCAN", "program": "our DFT code", "energy_above_hull_meV_per_atom": 0, "band_gap_eV": 2.53, "magnetic_order_without_4f_moments": "none"}, "notes_on_the_results": {"notes": ["With 2% less and more volume (steps of 0.02 in ln V), and the shape and atoms relaxed, the pressure changes by +0.90 and −0.82 GPa, which is a bulk modulus of 43.1 GPa. Each 1% of volume changes a by 0.24% and c by 0.53%.", "The r²SCAN gap changes by −57 meV when squeezed and by +54 meV when stretched, so dE/d ln V is 2.76 eV and dE/dP is −64.1 meV per GPa.", "The least direct gap changes by −43 meV when squeezed and by +40 meV when stretched, so its dE/d ln V is 2.07 eV and its dE/dP is −48.0 meV per GPa.", "The remaining notes are on the crystal's structure and ground state.", "Only estimates put some other structures of this formula higher, so one may still be lower. They rest partly on a stored DFT result in VASP's r²SCAN, shifted by a fit to the scale of our DFT code's r²SCAN, and partly on a structure that a learned potential relaxed, and DFT didn't."]}, "run_times": {"this_property": ["Our DFT code, r²SCAN relaxation in a fixed cell, 5 runs (4 atoms, 500 k-points): from 10 s (1 step) to 12 s (2 steps) on 4 vCPUs (AMD EPYC), summing to 53 s.", "Our DFT code, r²SCAN single point with band energies, 3 runs (4 atoms, 108 k-points): from 5 s to 6 s (both of those: bands at 41 k-points) on 4 vCPUs (AMD EPYC), summing to 16 s.", "Together these used 4.6 vCPU-minutes."]}}